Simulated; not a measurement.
{"film": "amorphous In–Ga–Zn oxide (In:Ga:Zn = 1:3:2)", "defect": "one H in an oxygen vacancy", "method": "Plane-wave PAW DFT in VASP 6.6.1, with the potentials In_d, Ga_d_GW, Zn, O and H, at 450 eV, in a periodic amorphous cell of about 72 metal atoms, made self-consistent at the one k-point (¼, ¼, ¼). Each run begins with a rough one in PBEsol, which in a charged cell gives a BRMIX warning, as it starts from neutral atoms. Every run is a single point at a structure that r²SCAN relaxed in our DFT code, in a cell that a learned potential had quenched. A defect's structure is a minimum from a search about one site. It needn't be the lowest there, nor its charge the stable one. The cell has one defect for about 100 O, and a uniform background cancels any charge. Its O are matched to the perfect film's by the least movement, which also names any vacant site, and a distance from the defect is from the nearest of that site and its H. r²SCAN and LAK are meta-GGAs, and HSE06 is a screened hybrid. A quadrupole coupling, as NMR sees it, is C_Q = eQV_zz/h, where V_zz is the largest principal value in size of the electric field gradient at the nucleus, with the atoms at rest and no spin. η is that tensor's asymmetry, from 0 to 1, and near 1 the sign of C_Q means little. Q is 2.85783 for ²H, −25.58 for ¹⁷O, 772 for ¹¹⁵In, 107 for ⁷¹Ga and 122 for ⁶⁷Zn, in mb (Pyykkö, Mol. Phys. 116, 1328, 2018), the last good to 8%. The cores are frozen, so their polarisation is left out. The atoms described are any H, any hydroxyl's O, the nearest metal to any H on metal and, where electrons are trapped, the nearby metal or pair of metals whose spheres gain most s electrons in r²SCAN. Beside an H, those must also match the metals that hold the electrons in our DFT code. If that leaves no O or no metal, the most changed one is added, which is that within 4 Å whose 1s level the defect moves most, up or down. In, Ga and Zn count as bonded to O within 2.65, 2.35 and 2.5 Å, and to H within 2.45, 2.2 and 2.25, and H to O within 1.3.", "film's_making": "The film is modelled by 8 cubic, periodic and stoichiometric cells of 168 atoms, with no surface and no hydrogen of their own. A learned potential cooled each from a melt, at 10 K/ps from 1,900 to 700 K, at no pressure. r²SCAN relaxed the cells to zero pressure, though a cube keeps a shear stress of about 1 GPa, and aged them: it put a vacancy (neutral, and +2) or a proton at each O, or a hydride beside each metal atom, relaxed, undid that and relaxed again, and kept any form that was over 0.04 eV lower with no O–O or metal–metal bond. A wider search can still find lower ones. A sputtered or ALD film isn't made so, and its structure may differ.", "known_errors": "Against PySCF's r²SCAN with all electrons in 11 small molecules, the gradients at In, Ga and Zn were on average 10 to 12% too small with the usual potentials, and 2 to 4% with semicore ones, which free the next s and p shells. With either they were about 4% too small at O, and 3% too large at H. In four cells of amorphous InGaZnO₄, semicore potentials raised In's by 10%, Ga's by 9% and Zn's by 4%. No value here is corrected for that. In five defects' cells with the usual potentials, a cutoff of 600 eV or four k-points moved an element's in r²SCAN by under 1% on average. No larger cell was tried, and no second code has repeated a film.", "lab_check": "Against seven measured couplings of Zn, Ga and O in crystalline oxides and hydroxides, r²SCAN's median miss was 20%, which misses our bar of 15%, LAK's 20% and HSE06's 18%. r²SCAN's were 20 to 26% too small at three Ga, 43% at the one Zn, and up to 17% too large at three O. With semicore potentials, which we tried afterwards, its median miss was 18%. We found none at In or H, or in a film.", "series": "Quadrupole couplings: single H atoms in oxygen vacancies in amorphous In–Ga–Zn oxide (In:Ga:Zn = 1:3:2)", "cell": {"name": "cell 4, site 145", "atoms_with_no_defect": "In12 Ga36 Zn24 O96", "side_Å": 12.92, "film's_density_g/cm³": 5.48}, "charge": "+1", "hydrogen_is": "H on metal", "metals_about_the_vacant_site_in_the_perfect_film": "In2Ga", "atoms_within_4_Å_of_the_defect_or_described_below,_by_their_numbers_in_this_cell,_xyz_in_Å": "the vacant site: -0.09 -0.11 0.07; H 167: 0.00 0.00 0.00; Ga 46: 0.95 0.52 1.44; In 1: -0.63 1.66 -1.00; In 4: 0.64 -1.89 -1.04; O 122: -0.48 1.90 1.36; O 108: 2.34 -0.30 0.41; O 123: -1.30 -1.43 -1.59; O 112: 1.62 2.11 -1.31; O 125: -2.66 1.34 -0.28; O 95: 1.76 -0.73 -2.31; Ga 38: 2.65 0.52 -1.33; O 158: 0.99 -0.57 2.92; Ga 24: -2.52 -2.08 -0.36; O 148: -0.81 0.90 -2.96; Ga 16: -2.33 1.79 1.48; O 113: -3.03 -1.22 1.19; O 116: 2.00 2.12 1.86; O 153: 1.44 -3.34 0.12; O 77: -1.56 -3.38 0.56; Ga 44: -1.59 -0.78 -3.29", "nuclei": [{"nucleus": "²H of atom 167", "is": "an H on metal", "neighbours_(and_how_many_O_each_metal_has)": "Ga at 1.80 Å (4 O), In at 2.04 Å (5 O), In at 2.25 Å (4 O); nearest O at 2.38 and 2.40 Å", "C_Q_MHz": {"r²SCAN": -0.032, "LAK": -0.033, "HSE06": -0.033}, "η": {"r²SCAN": 0.51, "LAK": 0.49, "HSE06": 0.54}}, {"nucleus": "¹⁷O of atom 122", "is": "the most changed O within 4 Å", "neighbours_(and_how_many_O_each_metal_has)": "Ga at 1.86 Å (4 O), Ga at 1.99 Å (4 O), Zn at 2.00 Å (4 O), In at 2.38 Å (5 O)", "from_the_defect_Å": 2.38, "in_the_perfect_film": "Ga at 1.83 Å (4 O), Zn at 1.94 Å (4 O), Ga at 2.07 Å (5 O), In at 2.43 Å (6 O)", "moved_from_there_Å": 0.14, "in_the_perfect_film_in_r²SCAN": {"C_Q_MHz": -3.0, "η": 0.86}, "C_Q_MHz": {"r²SCAN": -2.95, "LAK": -2.79, "HSE06": -3.09}, "η": {"r²SCAN": 0.54, "LAK": 0.5, "HSE06": 0.58}}, {"nucleus": "⁷¹Ga of atom 46", "is": "the nearest metal to an H on metal", "neighbours": "O at 1.84, 1.92, 1.96 and 1.99 Å; H at 1.80 Å; nearest metal Zn at 2.87 Å", "from_the_defect_Å": 1.8, "in_the_perfect_film": "O at 1.85, 1.85, 1.96, 1.99 and 2.07 Å; nearest metal Zn at 2.88 Å", "moved_from_there_Å": 0.02, "in_the_perfect_film_in_r²SCAN": {"C_Q_MHz": -15.7, "η": 0.17}, "C_Q_MHz": {"r²SCAN": 7.9, "LAK": 8.0, "HSE06": 8.6}, "η": {"r²SCAN": 0.7, "LAK": 0.67, "HSE06": 0.67}}], "other_atoms_within_4_Å": {"columns": "the atom (and its neighbours), its distance from the defect in Å, C_Q in MHz in the perfect film in r²SCAN, the same here in r²SCAN, LAK and HSE06, and η here in r²SCAN", "rows": ["In 1 (5 O and 1 H, was 6 O) 2.04 -271 126 -125 132 0.99", "In 4 (4 O and 1 H, was 5 O) 2.22 -214 364 361 384 0.74", "O 108 (Ga3) 2.40 4.59 4.16 3.96 4.29 0.32", "O 123 (InGa2) 2.45 5.91 5.89 5.51 6.10 0.30", "O 112 (InGa2Zn) 2.96 -1.82 -1.44 -1.37 -1.52 0.37", "O 125 (InGa2) 2.97 5.61 5.74 5.43 5.93 0.44", "O 95 (InGaZn) 3.00 4.35 4.48 4.17 4.70 0.72", "Ga 38 (4 O) 3.01 -15.0 20.4 20.5 21.2 0.96", "O 158 (Ga2Zn) 3.08 5.68 5.88 5.53 6.06 0.78", "Ga 24 (4 O) 3.16 19.9 17.6 17.5 18.0 0.86", "O 148 (InGa2) 3.20 5.28 5.45 5.08 5.68 0.07", "Ga 16 (4 O) 3.26 19.4 20.9 20.8 21.6 0.65", "O 113 (Ga2Zn) 3.33 -4.42 -4.16 -3.94 -4.30 0.47", "O 116 (Ga2Zn2) 3.46 -2.10 -2.09 -1.97 -2.22 0.31", "O 153 (InZn3) 3.58 -3.15 -3.67 -3.40 -3.92 0.46", "O 77 (GaZn2) 3.62 4.42 4.39 3.97 4.62 0.25", "Ga 44 (4 O) 3.74 13.8 15.6 15.6 16.3 0.86"]}, "run_times": ["r²SCAN ground state, with core levels and field gradients, in VASP, 2 runs (168 atoms): 806 to 820 s each on 16 vCPUs (AMD EPYC, Intel Xeon).", "LAK ground state, with core levels and field gradients, in VASP (168 atoms): 769 s on 16 vCPUs (Intel Xeon).", "HSE06 ground state, with core levels and field gradients, in VASP (168 atoms): 3,565 s on 16 vCPUs (Intel Xeon)."]}